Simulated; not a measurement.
{"material": "amorphous SiO₂/largely crystalline HfO₂ with an oxide layer of 75% Ba and 25% W", "family": "dipole layers between amorphous silica and largely crystalline hafnia", "design": {"dopant": "W", "codopant": "Ba", "share": 75}, "added_cations_1e14_per_cm2": {"Ba": 5.44, "W": 1.81}, "method": "Learned potentials made this structure. NEP89 quenched the two films, and PET-MAD relaxed them, and then, with every mass set to 25 u, melted the middle of the stack at 5000 K, held it at 3200 K for 4.5 ps, cooled it to 1400 K in 9 ps and then to 100 K, and relaxed it. r²SCAN at 500 eV (PAW, Γ point, dipole correction) then relaxed it for up to 12 steps, towards 0.12 eV/Å. Atoms tagged 0 stayed where the potentials put them, and those tagged 2 moved as one body. The undoped stacks' and crystalline oxides' values were calculated beforehand in the DFT code, with the same PAW files. A threshold shift is the vacuum step of a blank, which is the same stack with a layer of HfO₂, less this stack's.", "check_against_measurements": "This method missed its check: for six elements, differences between mean shifts were 0.32 V off, where 0.25 was allowed and predicting no change gives 0.44. That supports a large change's direction, and not its size. The other quantities are unchecked. No measured shift was compared for Ba. No measured shift was compared for W.", "limits": "There is no silicon channel, gate metal or fixed charge, and the layer was put at the interface by hand. The potentials have no explicit long-range electrostatics. PET-MAD's energies favour large dipoles more than r²SCAN's do, so it probably exaggerates differences between layers. The slab's free faces can set its gap. The melt's height is fixed by an assumed volume for each oxide, which the added thickness mostly repeats.", "note": "This is one small glass. Its step scatters from glass to glass by 0.6 to 1.2 V, depending on the layer, so only the mean of many is a prediction. A state's shares are as the DFT code divides it among the atoms, and another division would give other shares.", "zero_of_the_shifts": "The blank only adds HfO₂ to HfO₂, which should shift nothing, yet its vacuum step lies 0.26 ± 0.05 V from that of the stack with no layer, for an unknown cause. So the zero of these shifts is unsure by about that much, and those from the blank were mostly more negative than the measured ones.", "threshold_shift_of_all_cells_V": {"mean": -1.109, "standard_error": 0.077, "cells": 126, "mean_from_the_stack_with_no_layer": -0.844}, "r2SCAN": {"vacuum_step_hafnia_less_silica_eV": 0.553, "slab_gap_eV": 3.513, "highest_filled_state_shares": {"Si": 0.0, "O": 0.93, "Hf": 0.04, "Ba": 0.03, "W": 0.0}, "lowest_empty_state_shares": {"Si": 0.21, "O": 0.71, "Hf": 0.0, "Ba": 0.07, "W": 0.01}, "threshold_shift_V": -2.332, "largest_force_left_eV_per_angstrom": 0.119, "dopants": {"Ba": {"effective_coordination_number": 5.03, "oxygen_bond_angstrom": 2.642, "share_of_its_oxygens_on_Si": 0.34, "share_of_its_oxygens_on_Hf": 0.52}, "W": {"effective_coordination_number": 4.29, "oxygen_bond_angstrom": 1.808, "share_of_its_oxygens_on_Si": 0.0, "share_of_its_oxygens_on_Hf": 0.44}}, "Si_O_Si_bridges": 47, "oxygens_on_one_Si": 3, "O_O_bonds": 0}, "structure_from_the_learned_potentials": {"cell_angstrom": [10.5, 10.5, 30.0], "elements": "Si O O Si O O O O O O O O O O Si O O O O Si O Si O Si O O O Si O O Si O Si Si O O O O O Si O O Si Si Si Si Si O O O O O O Si Si O O O Si Si Si Si O O O O O O Si Si O O O O O Hf O O Hf Hf O O O Hf Hf O Hf O Hf O O Hf O O O O O O O O O O Hf Hf O Hf O Hf Hf Hf O O Hf O O O O O O O O Hf O O O O O O Hf O O Hf O Hf Hf O Hf O Hf Hf Hf O O O O O O Ba W O Ba O Ba W O O Ba O O Ba O O O Ba", "tags": "01100000110010110111111101010010011001101110101111100110110000110000011012222112121222122211122222122121112111112111221112112121122211112221212211111111111111111111", "positions_angstrom": [[5.218, 5.362, 7.993], [1.502, 6.251, 11.725], [8.168, 3.863, 9.308], [4.324, 3.213, 6.104], [1.137, 1.319, 5.919], [6.629, 0.207, 6.122], [0.399, 10.289, 8.074], [4.559, 6.758, 7.434], [0.13, 3.612, 9.502], [2.478, 1.401, 12.57], [2.836, 3.386, 5.462], [2.194, 7.564, 6.649], [0.872, 8.125, 9.903], [7.838, 1.337, 8.239], [1.724, 3.493, 9.27], [9.778, 5.95, 10.103], [4.456, 1.588, 6.232], [9.11, 9.283, 9.878], [4.912, 9.202, 12.86], [9.986, 1.149, 11.621], [5.457, 5.172, 9.572], [4.411, 9.791, 9.42], [3.526, 0.094, 10.543], [5.514, 3.948, 10.649], [0.028, 6.51, 5.501], [9.523, 10.313, 12.4], [10.154, 7.907, 7.655], [0.326, 6.945, 10.897], [5.563, 3.87, 5.228], [4.366, 4.037, 7.526], [1.52, 2.599, 13.284], [4.326, 9.26, 6.281], [7.028, 4.199, 5.929], [9.529, 4.717, 9.079], [9.733, 7.71, 11.926], [3.38, 8.829, 8.646], [7.637, 2.713, 6.138], [5.492, 8.955, 10.249], [2.4, 2.3, 10.062], [1.472, 2.885, 6.198], [3.888, 5.904, 12.313], [6.214, 6.995, 11.881], [5.888, 8.571, 11.794], [0.607, 7.782, 6.331], [2.753, 4.941, 11.542], [0.201, 0.11, 6.452], [8.93, 9.084, 11.504], [6.326, 4.504, 11.964], [0.019, 2.253, 12.675], [6.252, 2.527, 10.186], [4.074, 3.667, 11.288], [1.792, 2.91, 7.79], [9.182, 0.542, 6.141], [5.489, 5.776, 12.673], [7.782, 2.305, 9.557], [9.522, 5.233, 7.551], [7.397, 9.196, 11.939], [2.385, 4.844, 9.882], [10.381, 8.952, 8.887], [7.81, 1.194, 6.637], [5.103, 0.162, 6.674], [3.623, 8.076, 7.22], [0.752, 0.545, 10.77], [8.731, 1.683, 10.731], [5.194, 0.178, 8.281], [0.514, 9.245, 5.617], [6.644, 5.122, 7.224], [0.252, 3.848, 5.725], [9.777, 5.136, 5.963], [2.281, 1.026, 10.968], [1.946, 3.995, 12.623], [8.309, 4.967, 5.242], [8.968, 4.549, 19.145], [5.478, 8.426, 22.948], [5.479, 5.707, 22.763], [1.981, 6.961, 24.345], [1.98, 5.708, 22.763], [5.501, 4.616, 19.128], [0.352, 8.335, 19.296], [5.476, 1.706, 24.337], [7.224, 10.153, 20.922], [3.726, 0.413, 24.701], [9.45, 9.862, 18.913], [7.227, 9.543, 23.234], [0.228, 4.298, 23.251], [1.975, 3.181, 22.955], [5.493, 6.123, 20.562], [7.224, 2.853, 24.771], [8.974, 1.706, 24.339], [8.977, 3.184, 22.958], [0.016, 6.658, 14.964], [3.907, 3.321, 19.398], [7.252, 4.505, 21.122], [7.227, 8.107, 24.767], [1.971, 0.457, 22.75], [8.982, 5.712, 22.769], [8.974, 0.459, 22.75], [1.98, 8.428, 22.947], [5.332, 7.096, 18.74], [0.225, 2.852, 24.772], [5.476, 0.455, 22.749], [3.745, 4.517, 21.096], [3.727, 4.296, 23.244], [1.989, 0.314, 20.644], [0.444, 1.653, 20.542], [8.98, 5.984, 20.607], [3.729, 8.109, 24.766], [2.019, 5.847, 20.602], [7.23, 3.468, 19.381], [0.066, 3.274, 19.406], [1.916, 7.048, 18.921], [0.251, 9.635, 21.106], [5.478, 6.959, 24.346], [2.775, 5.225, 15.658], [0.22, 4.502, 21.114], [5.032, 9.819, 18.894], [7.224, 0.411, 24.706], [3.731, 5.664, 24.718], [5.777, 2.122, 19.735], [0.245, 7.026, 20.87], [8.662, 2.06, 19.569], [3.728, 9.544, 23.23], [3.414, 1.625, 20.275], [6.078, 1.981, 14.936], [7.228, 5.664, 24.724], [7.299, 7.064, 20.598], [8.978, 8.43, 22.956], [3.68, 9.741, 21.186], [9.124, 0.409, 20.564], [5.478, 3.18, 22.952], [0.236, 5.665, 24.727], [1.974, 1.706, 24.338], [3.64, 3.199, 17.413], [5.297, 0.345, 20.527], [3.664, 8.25, 18.658], [1.984, 4.238, 19.201], [0.229, 9.546, 23.232], [0.223, 0.411, 24.707], [8.98, 6.963, 24.352], [1.929, 3.776, 16.598], [7.227, 4.298, 23.249], [0.632, 2.468, 17.67], [3.725, 2.853, 24.767], [0.232, 8.109, 24.765], [1.938, 9.715, 18.945], [7.111, 3.351, 17.262], [3.682, 8.005, 16.757], [0.37, 0.312, 16.603], [7.552, 2.311, 15.854], [8.637, 3.237, 14.819], [5.147, 5.51, 16.635], [0.277, 8.258, 17.025], [7.258, 8.642, 18.19], [9.98, 6.619, 16.697], [8.297, 0.771, 16.323], [3.702, 7.05, 20.694], [5.249, 1.193, 12.736], [8.226, 6.53, 16.295], [0.282, 5.062, 17.112], [8.539, 5.616, 13.673], [5.876, 5.794, 14.195], [9.386, 7.022, 18.688], [1.595, 2.541, 14.882], [2.644, 7.376, 14.538]]}, "structure_after_r2SCAN": {"cell_angstrom": [10.5, 10.5, 30.0], "elements": "Si O O Si O O O O O O O O O O Si O O O O Si O Si O Si O O O Si O O Si O Si Si O O O O O Si O O Si Si Si Si Si O O O O O O Si Si O O O Si Si Si Si O O O O O O Si Si O O O O O Hf O O Hf Hf O O O Hf Hf O Hf O Hf O O Hf O O O O O O O O O O Hf Hf O Hf O Hf Hf Hf O O Hf O O O O O O O O Hf O O O O O O Hf O O Hf O Hf Hf O Hf O Hf Hf Hf O O O O O O Ba W O Ba O Ba W O O Ba O O Ba O O O Ba", "tags": "01100000110010110111111101010010011001101110101111100110110000110000011012222112121222122211122222122121112111112111221112112121122211112221212211111111111111111111", "positions_angstrom": [[5.218, 5.362, 7.993], [1.548, 6.239, 11.653], [8.181, 3.861, 9.302], [4.324, 3.213, 6.104], [1.137, 1.319, 5.919], [6.629, 0.207, 6.122], [0.399, 10.289, 8.074], [4.559, 6.758, 7.434], [0.145, 3.619, 9.501], [2.504, 1.364, 12.534], [2.836, 3.386, 5.462], [2.194, 7.564, 6.649], [0.895, 8.132, 9.874], [7.838, 1.337, 8.239], [1.738, 3.486, 9.272], [9.793, 5.966, 10.079], [4.456, 1.588, 6.232], [9.104, 9.268, 9.861], [4.914, 9.139, 12.801], [10.014, 1.131, 11.603], [5.462, 5.149, 9.56], [4.422, 9.79, 9.413], [3.535, 0.077, 10.526], [5.522, 3.921, 10.64], [0.028, 6.51, 5.501], [9.523, 10.304, 12.374], [10.154, 7.907, 7.655], [0.363, 6.946, 10.868], [5.563, 3.87, 5.228], [4.366, 4.037, 7.526], [1.571, 2.579, 13.256], [4.326, 9.26, 6.281], [7.028, 4.199, 5.929], [9.539, 4.718, 9.083], [9.784, 7.715, 11.895], [3.38, 8.829, 8.646], [7.637, 2.713, 6.138], [5.555, 9.001, 10.202], [2.392, 2.272, 10.041], [1.472, 2.885, 6.198], [3.92, 5.864, 12.288], [6.194, 6.964, 11.689], [5.908, 8.543, 11.736], [0.607, 7.782, 6.331], [2.779, 4.925, 11.516], [0.201, 0.11, 6.452], [8.944, 9.066, 11.492], [6.332, 4.485, 11.943], [0.074, 2.212, 12.651], [6.269, 2.507, 10.176], [4.078, 3.629, 11.254], [1.792, 2.91, 7.79], [9.182, 0.542, 6.141], [5.531, 5.799, 12.605], [7.797, 2.302, 9.561], [9.522, 5.233, 7.551], [7.42, 9.133, 11.949], [2.434, 4.829, 9.84], [10.381, 8.952, 8.887], [7.81, 1.194, 6.637], [5.103, 0.162, 6.674], [3.623, 8.076, 7.22], [0.765, 0.496, 10.746], [8.768, 1.679, 10.708], [5.194, 0.178, 8.281], [0.514, 9.245, 5.617], [6.644, 5.122, 7.224], [0.252, 3.848, 5.725], [9.777, 5.136, 5.963], [2.286, 0.998, 10.945], [1.94, 3.972, 12.552], [8.309, 4.967, 5.242], [9.281, 4.417, 18.979], [5.803, 8.222, 22.77], [5.804, 5.503, 22.586], [2.306, 6.757, 24.168], [2.305, 5.504, 22.586], [5.82, 4.48, 18.964], [0.68, 8.18, 19.132], [5.801, 1.502, 24.159], [7.546, 10.007, 20.714], [4.051, 0.209, 24.524], [9.788, 9.739, 18.722], [7.552, 9.339, 23.056], [0.553, 4.094, 23.074], [2.3, 2.977, 22.777], [5.817, 5.955, 20.426], [7.55, 2.649, 24.594], [9.3, 1.502, 24.162], [9.303, 2.98, 22.781], [0.175, 6.566, 14.798], [4.254, 3.148, 19.225], [7.571, 4.334, 20.95], [7.552, 7.903, 24.59], [2.296, 0.253, 22.573], [9.307, 5.508, 22.592], [9.3, 0.255, 22.573], [2.305, 8.224, 22.77], [5.657, 6.987, 18.643], [0.551, 2.648, 24.595], [5.801, 0.251, 22.572], [4.039, 4.321, 20.91], [4.053, 4.092, 23.066], [2.314, 0.158, 20.49], [0.76, 1.477, 20.381], [9.289, 5.826, 20.463], [4.054, 7.905, 24.589], [2.339, 5.677, 20.431], [7.547, 3.33, 19.203], [0.342, 3.103, 19.279], [2.255, 6.921, 18.781], [0.575, 9.454, 20.922], [5.804, 6.755, 24.169], [3.029, 5.132, 15.589], [0.566, 4.324, 20.94], [5.363, 9.727, 18.715], [7.55, 0.207, 24.529], [4.056, 5.46, 24.541], [6.095, 1.984, 19.545], [0.558, 6.852, 20.693], [8.97, 1.921, 19.438], [4.054, 9.34, 23.052], [3.74, 1.462, 20.114], [6.306, 1.878, 14.821], [7.554, 5.46, 24.546], [7.626, 6.907, 20.468], [9.304, 8.226, 22.778], [4.005, 9.55, 20.979], [9.45, 0.247, 20.397], [5.803, 2.976, 22.775], [0.561, 5.461, 24.549], [2.3, 1.502, 24.161], [3.972, 3.034, 17.245], [5.614, 0.214, 20.365], [3.998, 8.15, 18.58], [2.296, 4.106, 18.945], [0.555, 9.342, 23.054], [0.548, 0.207, 24.53], [9.306, 6.759, 24.174], [2.219, 3.7, 16.584], [7.553, 4.094, 23.071], [0.89, 2.348, 17.531], [4.051, 2.649, 24.59], [0.558, 7.905, 24.588], [2.247, 9.59, 18.77], [7.436, 3.239, 17.09], [4.023, 7.923, 16.677], [0.701, 0.168, 16.538], [7.834, 2.257, 15.635], [8.768, 3.284, 14.546], [5.427, 5.445, 16.539], [0.624, 8.087, 16.848], [7.554, 8.534, 18.057], [10.194, 6.502, 16.554], [8.684, 0.747, 16.005], [4.018, 6.862, 20.574], [5.196, 1.156, 12.773], [8.416, 6.446, 16.172], [0.494, 4.953, 16.939], [8.62, 5.691, 13.598], [5.977, 5.935, 14.098], [9.675, 6.909, 18.512], [1.748, 2.499, 14.829], [2.793, 7.339, 14.599]]}, "run_times": ["melt and quench of 2 cells with the learned potential PET-MAD, 64 runs (164 atoms): 1,806 to 5,911 s each on 4 vCPUs (AMD EPYC, Intel Xeon).", "r²SCAN relaxation, 127 runs (164 atoms): 127 to 850 s each on 16 vCPUs (AMD EPYC, Intel Xeon).", "HSE06 single point, 4 runs (164 atoms): 457 to 719 s each on 16 vCPUs (AMD EPYC)."]}